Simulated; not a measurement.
{"formula": "Y4RhAl", "space_group": "F-43m", "property": "optical response and colour of a metal", "method": {"name": "r²SCAN", "program": "dft", "known_error": "In our tests on 21 metals, its reflectance near 633 nm missed the measured one by 4 percentage points in the median, but by 19 to 28 in copper, TiN and AuAl₂, and in an earlier test by 38 in VN."}, "notes": ["The spectrum is that of independent particles, without local fields or spin–orbit coupling. The free electrons' damping isn't calculated, but taken as 0.1 eV. The transitions between bands are smeared by 0.1 eV, and their lifetimes, which would smooth peaks and dips, are left out.", "A reflectance is a flat surface's at normal incidence, and the colour is that of its mirror reflection in daylight. They and ε are means over polarisations. The film is free-standing and has that mean ε, and the sunlight is AM1.5G. The sphere is far smaller than the wavelength, and a value for a range is a mean over photon energy. The dip is the lowest clear local minimum from 390 to 750 nm, and its place is only rough.", "The lowest plasmon is taken as the first energy at which ε₁ rises through zero with an ε₂ under 2, or under 5 if that zero is sharp. The strongest peak of energy loss can lie far higher. Over 8 eV ε₁ often grazes zero, so the plasmon can be many eV wide, and another zero could have counted. Its energy hasn't been tested against measurement."], "structure": {"cell": {"a": 13.52}, "sites": [["Y", "16e", 0.1015, 0.1015, 0.1015], ["Y", "24f", 0.3126, 0, 0], ["Y", "24g", 0.5574, 0.25, 0.25], ["Rh", "16e", 0.8921, 0.8921, 0.8921], ["Al", "16e", 0.3275, 0.3275, 0.3275]], "relaxed_in": "r²SCAN", "starting_structure": "a calculated one from the Materials Cloud three-dimensional crystals database, as copied in the data set Massive Atomic Diversity"}, "values": {"unscreened_plasma_energy_of_free_electrons_eV": 1.26, "lowest_plasmon_eV": 12.4, "interband_onset_eV": null, "reflectance_percent": {"450 nm": 56, "550 nm": 53, "633 nm": 47, "650 nm": 48}, "permittivity_at_633_nm": {"ε1": 3.3, "ε2": 16}, "dip_in_reflectance": {"wavelength_nm": 630, "reflectance_percent": 47}, "interband_ε2": {"0.5 eV": 88, "0.75 eV": 46, "1 eV": 40, "1.25 eV": 33, "1.5 eV": 21, "2 eV": 17, "3 eV": 12, "5 eV": 7.2}, "colour_CIELAB": {"L*": 77, "a*": -3, "b*": -3, "C*": 4}, "sunlight_absorbed_by_an_opaque_piece_percent": 43, "daylight_through_a_10_nm_film_percent": 23, "absorption_of_a_small_sphere_in_water_um2_per_um3": {"400 to 700 nm": 16, "700 to 1350 nm": 6.0}, "mean_interband_ε2_from_800_to_2500_nm": 42}, "ground_state": {"method": "r²SCAN", "program": "dft", "energy_above_hull_meV_per_atom": 0, "magnetic_order": "none"}, "notes_on_the_results": {"notes": ["The mean ε₁ first rises through zero at 0.81 eV, but with an ε₂ of 43 that is too damped to count as a plasmon. The lowest zero that is sharp, or has little loss, is the plasmon at 12.40 eV.", "Up to 8 eV, the mean ε₂ of the transitions between bands has a local peak of 20 at 2.2 eV. It is already over 1 at 0.3 eV, the lowest energy that is looked at, so no onset is given. A clear window, in which it stays under 1 just above the plasmon, is looked for only where the plasmon lies under 5 eV.", "The absorption of a small sphere of it in water has no strong, clear peak between 0.5 and 5 eV, but rises to 73 μm² per μm³ by 5 eV. The sphere's plasmon needs ε₁ near −3.5 and a small ε₂."]}, "run_times": {"this_property": ["r²SCAN single point with independent-particle optics (24 atoms, 5×5×5 k-mesh, 270 empty bands): 11 min on 16 vCPUs (AMD EPYC)."]}}